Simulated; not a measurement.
{"formula": "RhHfTe4", "space_group": "P2/m", "property": "Bader charges", "method": {"name": "r²SCAN+rVV10, with Bader's analysis of the density", "program": "our DFT code", "known_error": "In our tests on over 100 crystals, our DFT code's and VASP's mean charges of an element differed by 0.01 e in the median, and by about 0.3 e at most, in perchlorates, where our DFT code's match a calculation with all the electrons."}, "notes": ["Sites are numbered by element in the order of the structure's list, and are given only where an element's atoms differ by 0.05 e or more.", "A Bader charge is not an oxidation state: in a salt it's usually smaller, and in an alloy it also counts how the atoms share the space.", "Our own script averages the atoms' charges, and gives any maximum of the density on a bond between two like atoms of a non-metal or metalloid to those atoms.", "Electrons between the atoms, as in an electride, count as an atom's unless the density has a maximum there.", "The values leave out spin–orbit coupling."], "structure": {"cell": {"a": 6.331, "b": 3.884, "c": 6.848, "beta": 91.83}, "sites": [["Rh", "1a", 0, 0, 0], ["Hf", "1e", 0.5, 0.5, 0], ["Te", "2m", 0.3171, 0, 0.7388], ["Te", "2n", 0.1463, 0.5, 0.2407]], "relaxed_in": "r²SCAN+rVV10", "starting_structure": "a calculated one from the Alexandria database"}, "values": {"mean_charges_e": {"Rh": -0.13, "Hf": 1.76, "Te": -0.41}, "charges_of_unlike_sites_e": {"Te1": -0.55, "Te2": -0.26}, "mean_basin_volumes_Å3": {"Rh": 17.6, "Hf": 14.5, "Te": 34.1}}, "ground_state": {"method": "r²SCAN+rVV10", "program": "our DFT code", "energy_above_hull_meV_per_atom": 103, "magnetic_order": "none"}, "run_times": {"this_property": ["Our DFT code, r²SCAN+rVV10 single point with Bader charges (6 atoms, 540 k-points): 16 s on 16 vCPUs (Intel Xeon)."]}}